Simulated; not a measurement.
{"formula": "TiCr2AlC2", "space_group": "P6_3/mmc", "property": "altermagnetism and spin splitting", "method": {"name": "r²SCAN", "program": "dft", "known_error": "Its classing of a given order agreed with a second analysis for all 137 antiferromagnets in our tests, so it is as sure as the calculated order and structure."}, "notes": ["The remaining notes are on the crystal's structure and ground state.", "r²SCAN can give a metal moments that are too large, or that the real one lacks, and can choose the wrong order."], "caution": "The crystal's structure or ground state is in some doubt; see the notes after the results.", "values": {"is_altermagnet": false, "largest_spin_moment_within_a_sphere_μB": 1.56, "best_other_order_less_best_altermagnet_meV_per_magnetic_atom": -72}, "structure": {"cell": {"a": 2.937, "c": 17.888}, "sites": [["Ti", "2a", 0, 0, 0], ["Cr", "4f", "1/3", "2/3", 0.1316], ["Al", "2b", 0, 0, 0.25], ["C", "4f", "1/3", "2/3", 0.5736]], "relaxed_in": "r²SCAN", "starting_structure": "a calculated one from the Materials Cloud three-dimensional crystals database, as copied in the data set Massive Atomic Diversity"}, "ground_state": {"method": "r²SCAN", "program": "dft", "energy_above_hull_meV_per_atom": 0, "magnetic_order": "antiferromagnetic"}, "notes_on_the_results": {"notes": ["In the calculated order, spins are opposed in 2/3 of the Cr–Cr pairs at 2.94 Å and in none at 4.23 Å. The real crystal's pattern can be another.", "It isn't an altermagnet, since a translation takes one spin's atoms to the other's, which makes the two spins' bands the same at every k-point. Of the orders that were searched, the best altermagnet lies 72 meV per Cr higher. That compares the best order of each sort on the structure and k-points of the search's rougher runs, and so leaves out what each gains by relaxing.", "The remaining notes are on the crystal's structure and ground state.", "A non-collinear magnetic order, of which none was calculated, is likely to be lower.", "In its magnetic order, a distortion shifts atoms by up to 0.01 Å, which is averaged out in the structure that is given."]}}